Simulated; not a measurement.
{"series": "The Al–Au system: Hall coefficients", "what_changes": "the structure, and the share of Au where the formulas differ", "about": "These values are gathered from the members' own records, and the series may have further members that aren't given here. A pair of members is compared in the methods that have both. The methods disagree on it if two put it in opposite orders, each by more than any stated margin, and it's otherwise too close to tell if one is within that margin. Signs are counted likewise. A percentage is null where the mean size is within the margin. Agreement between methods doesn't show that they're right.", "quantities": [{"quantity": "the mean weak-field Hall coefficient at 295 K, for equal mean free paths, in 1e-10 m³/C", "methods_and_checks": ["Plane-wave PAW DFT, on perfect crystals at zero pressure, some of which may really be disordered, or stable only at another pressure or temperature. The main method is r²SCAN. Every method takes the main one's 0 K lattice. The transport is semiclassical, and the scattering isn't calculated: all states are assumed to have equal paths. The mean is a third of the Hall tensor's trace, and is negative for electrons. Our Hall coefficients missed their lab check, which was fixed beforehand for equal paths. In 15 nonmagnetic compounds at room temperature, two of them silicides and none an aluminide, the main method's differed from the measured ones by a median 59%, with one sign wrong, and 5 of 14 elements' signs were wrong too. For equal times the compounds' differed by 57%, with no sign wrong. With the phonons' own scattering they differed by 39%, with no sign wrong, in the 14 that gave a value. Most of the measurements are of films or were read off figures, and three doubtful ones were left out. Other studies of three of our worst misses, which we looked for only afterwards, differ from those used by up to tenfold and lie nearer to ours, so these figures may overstate our errors up to twofold."], "members": [{"member": "AuAl2 (Fm-3m)", "r²SCAN": 1.96, "PBEsol": 1.9, "LAK": 1.97, "HSE06": 1.94, "r²SCAN with spin–orbit coupling": 2.32}, {"member": "AuAl (P2_1/m)", "note": "For a field along at least one axis, the Hall coefficient's sign depends on the scattering. In r²SCAN its bands' parts of the mean Hall coefficient for equal paths nearly cancel, so unequal scattering could change even its sign. In r²SCAN its ρλ differs 2-fold between directions, so a polycrystal's Hall coefficient can lie far from this mean.", "r²SCAN": 0.601, "PBEsol": 0.535, "LAK": 0.634, "HSE06": 0.557, "r²SCAN with spin–orbit coupling": 0.566}, {"member": "Au2Al (I4/mmm)", "note": "Its lattice has imaginary harmonic phonons at 295 K in r²SCAN, PBEsol and RPBE, of up to 4.7i meV. Whether the real crystal keeps this structure wasn't calculated. In r²SCAN the program warned that its phonons hadn't converged with their meshes.", "r²SCAN": 1.75, "PBEsol": 1.73, "LAK": 1.68, "HSE06": 1.75, "r²SCAN with spin–orbit coupling": 1.81}, {"member": "Au2Al (Pnma)", "r²SCAN": 2.84, "PBEsol": 2.76, "LAK": 2.75, "HSE06": 2.54, "r²SCAN with spin–orbit coupling": 2.9}, {"member": "Au4Al (P2_13)", "note": "In HSE06 the program warned of a possible lower state, with a gap or unpaired spins, though true metals can get that warning too. None was searched for. The mean Hall coefficient's sign depends on the scattering: r²SCAN's for equal paths is the opposite of that for equal times, and so may be wrong. In r²SCAN its bands' parts of the mean Hall coefficient for equal paths nearly cancel, so unequal scattering could change even its sign. In r²SCAN with spin–orbit coupling the Hall tensor's terms change sharply with energy, which our row of energies may not resolve, so at 295 K it may be 10% off or more.", "r²SCAN": 0.961, "PBEsol": 1.09, "LAK": -0.399, "HSE06": 2.75, "r²SCAN with spin–orbit coupling": 0.725}], "agreement": {"margin": 0.05, "all methods": {"on_each_member's_sign": {"agree": 4, "disagree": 1}, "on_each_pair's_order": {"agree": 6, "disagree": 4}}, "PBEsol against r²SCAN": {"on_each_member's_sign": {"agree": 5, "disagree": 0}, "on_each_pair's_order": {"agree": 10, "disagree": 0}, "mean_difference": -0.0194, "mean_absolute_difference_as_percent_of_the_mean_size": 4.4, "mean_absolute_difference_in_changes_between_members_as_percent_of_their_mean_size": 8.5}, "LAK against r²SCAN": {"on_each_member's_sign": {"agree": 4, "disagree": 1}, "on_each_pair's_order": {"agree": 9, "disagree": 1}, "mean_difference": -0.295, "mean_absolute_difference_as_percent_of_the_mean_size": 19.3, "mean_absolute_difference_in_changes_between_members_as_percent_of_their_mean_size": 52.7}, "HSE06 against r²SCAN": {"on_each_member's_sign": {"agree": 5, "disagree": 0}, "on_each_pair's_order": {"agree": 7, "disagree": 3}, "mean_difference": 0.285, "mean_absolute_difference_as_percent_of_the_mean_size": 26.5, "mean_absolute_difference_in_changes_between_members_as_percent_of_their_mean_size": 77.1}, "r²SCAN with spin–orbit coupling against r²SCAN": {"on_each_member's_sign": {"agree": 5, "disagree": 0}, "on_each_pair's_order": {"agree": 10, "disagree": 0}, "mean_difference": 0.0418, "mean_absolute_difference_as_percent_of_the_mean_size": 9.3, "mean_absolute_difference_in_changes_between_members_as_percent_of_their_mean_size": 23.5}}}, {"quantity": "the mean weak-field Hall coefficient at 295 K, for equal relaxation times, in 1e-10 m³/C", "methods_and_checks": ["Plane-wave PAW DFT, on perfect crystals at zero pressure, some of which may really be disordered, or stable only at another pressure or temperature. The main method is r²SCAN. Every method takes the main one's 0 K lattice. The transport is semiclassical, and the scattering isn't calculated: all states are assumed to have equal times. The mean is a third of the Hall tensor's trace, and is negative for electrons. Our Hall coefficients missed their lab check, which was fixed beforehand for equal paths. In 15 nonmagnetic compounds at room temperature, two of them silicides and none an aluminide, the main method's differed from the measured ones by a median 59%, with one sign wrong, and 5 of 14 elements' signs were wrong too. For equal times the compounds' differed by 57%, with no sign wrong. With the phonons' own scattering they differed by 39%, with no sign wrong, in the 14 that gave a value. Most of the measurements are of films or were read off figures, and three doubtful ones were left out. Other studies of three of our worst misses, which we looked for only afterwards, differ from those used by up to tenfold and lie nearer to ours, so these figures may overstate our errors up to twofold."], "members": [{"member": "AuAl2 (Fm-3m)", "r²SCAN": 1.6, "PBEsol": 1.58, "LAK": 1.6, "HSE06": 1.54, "r²SCAN with spin–orbit coupling": 1.7}, {"member": "AuAl (P2_1/m)", "note": "For a field along at least one axis, the Hall coefficient's sign depends on the scattering. In r²SCAN its bands' parts of the mean Hall coefficient for equal paths nearly cancel, so unequal scattering could change even its sign. In r²SCAN its ρλ differs 2-fold between directions, so a polycrystal's Hall coefficient can lie far from this mean.", "r²SCAN": 0.043, "PBEsol": 0.115, "LAK": 0.084, "HSE06": -0.091, "r²SCAN with spin–orbit coupling": -0.078}, {"member": "Au2Al (I4/mmm)", "note": "Its lattice has imaginary harmonic phonons at 295 K in r²SCAN, PBEsol and RPBE, of up to 4.7i meV. Whether the real crystal keeps this structure wasn't calculated. In r²SCAN the program warned that its phonons hadn't converged with their meshes.", "r²SCAN": 0.537, "PBEsol": 0.531, "LAK": 0.452, "HSE06": 0.464, "r²SCAN with spin–orbit coupling": 0.62}, {"member": "Au2Al (Pnma)", "r²SCAN": 1.48, "PBEsol": 1.48, "LAK": 1.33, "HSE06": 1.54, "r²SCAN with spin–orbit coupling": 1.64}, {"member": "Au4Al (P2_13)", "note": "In HSE06 the program warned of a possible lower state, with a gap or unpaired spins, though true metals can get that warning too. None was searched for. The mean Hall coefficient's sign depends on the scattering: r²SCAN's for equal paths is the opposite of that for equal times, and so may be wrong. In r²SCAN its bands' parts of the mean Hall coefficient for equal paths nearly cancel, so unequal scattering could change even its sign. In r²SCAN with spin–orbit coupling the Hall tensor's terms change sharply with energy, which our row of energies may not resolve, so at 295 K it may be 10% off or more.", "r²SCAN": -3.06, "PBEsol": -3.61, "LAK": -3.15, "HSE06": -2.11, "r²SCAN with spin–orbit coupling": -3.95}], "agreement": {"margin": 0.05, "all methods": {"on_each_member's_sign": {"agree": 4, "disagree": 1}, "on_each_pair's_order": {"agree": 9, "disagree": 0, "too_close_to_tell": 1}}, "PBEsol against r²SCAN": {"on_each_member's_sign": {"agree": 4, "disagree": 0, "too_close_to_tell": 1}, "on_each_pair's_order": {"agree": 10, "disagree": 0}, "mean_difference": -0.101, "mean_absolute_difference_as_percent_of_the_mean_size": 9.6, "mean_absolute_difference_in_changes_between_members_as_percent_of_their_mean_size": 11.8}, "LAK against r²SCAN": {"on_each_member's_sign": {"agree": 4, "disagree": 0, "too_close_to_tell": 1}, "on_each_pair's_order": {"agree": 10, "disagree": 0}, "mean_difference": -0.0568, "mean_absolute_difference_as_percent_of_the_mean_size": 5.4, "mean_absolute_difference_in_changes_between_members_as_percent_of_their_mean_size": 4.4}, "HSE06 against r²SCAN": {"on_each_member's_sign": {"agree": 4, "disagree": 0, "too_close_to_tell": 1}, "on_each_pair's_order": {"agree": 9, "disagree": 0, "too_close_to_tell": 1}, "mean_difference": 0.149, "mean_absolute_difference_as_percent_of_the_mean_size": 19.0, "mean_absolute_difference_in_changes_between_members_as_percent_of_their_mean_size": 21.4}, "r²SCAN with spin–orbit coupling against r²SCAN": {"on_each_member's_sign": {"agree": 4, "disagree": 0, "too_close_to_tell": 1}, "on_each_pair's_order": {"agree": 10, "disagree": 0}, "mean_difference": -0.134, "mean_absolute_difference_as_percent_of_the_mean_size": 20.1, "mean_absolute_difference_in_changes_between_members_as_percent_of_their_mean_size": 21.6}}}, {"quantity": "the mean weak-field Hall coefficient at 295 K, for the phonons' own scattering, in 1e-10 m³/C", "methods_and_checks": ["Plane-wave PAW DFT, on perfect crystals at zero pressure, some of which may really be disordered, or stable only at another pressure or temperature. The main method is r²SCAN. The linearised Boltzmann equation was solved at 295 K, at each functional's own 0 K lattice and without spin–orbit coupling, with harmonic phonons and their couplings from density-functional perturbation theory. It leaves out thermal expansion, anharmonicity, defects and all other scattering. The mean is a third of the Hall tensor's trace, and is negative for electrons. Our Hall coefficients missed their lab check, which was fixed beforehand for equal paths. In 15 nonmagnetic compounds at room temperature, two of them silicides and none an aluminide, the main method's differed from the measured ones by a median 59%, with one sign wrong, and 5 of 14 elements' signs were wrong too. For equal times the compounds' differed by 57%, with no sign wrong. With the phonons' own scattering they differed by 39%, with no sign wrong, in the 14 that gave a value. Most of the measurements are of films or were read off figures, and three doubtful ones were left out. Other studies of three of our worst misses, which we looked for only afterwards, differ from those used by up to tenfold and lie nearer to ours, so these figures may overstate our errors up to twofold."], "members": [{"member": "AuAl2 (Fm-3m)", "r²SCAN": 1.77, "PBEsol": 1.75, "RPBE": 1.77}, {"member": "AuAl (P2_1/m)", "note": "In r²SCAN its ρλ differs 2-fold between directions, so a polycrystal's Hall coefficient can lie far from this mean.", "r²SCAN": 0.124}, {"member": "Au2Al (I4/mmm)", "note": "Its lattice has imaginary harmonic phonons at 295 K in r²SCAN, PBEsol and RPBE, of up to 4.7i meV. Whether the real crystal keeps this structure wasn't calculated. In r²SCAN the program warned that its phonons hadn't converged with their meshes. There's no value in r²SCAN, PBEsol and RPBE."}]}, {"quantity": "the transverse magnetoresistance at 295 K, in 10 T and for a path of 10 nm, in %", "methods_and_checks": ["Plane-wave PAW DFT, on perfect crystals at zero pressure, some of which may really be disordered, or stable only at another pressure or temperature. The main method is r²SCAN. Every method takes the main one's 0 K lattice. The transport is semiclassical, and the scattering isn't calculated: all states are assumed to have equal paths. It's a mean over three axes at right angles, and has no lab check."], "members": [{"member": "AuAl2 (Fm-3m)", "r²SCAN": 0.73, "PBEsol": 0.8, "LAK": 0.73, "HSE06": 0.75, "r²SCAN with spin–orbit coupling": 0.41}, {"member": "AuAl (P2_1/m)", "r²SCAN": 2.1, "PBEsol": 2.2, "LAK": 2.0, "HSE06": 2.0, "r²SCAN with spin–orbit coupling": 2.0}, {"member": "Au2Al (I4/mmm)", "note": "Its lattice has imaginary harmonic phonons at 295 K in r²SCAN, PBEsol and RPBE, of up to 4.7i meV. Whether the real crystal keeps this structure wasn't calculated. In r²SCAN the program warned that its phonons hadn't converged with their meshes.", "r²SCAN": 0.54, "PBEsol": 0.53, "LAK": 0.55, "HSE06": 0.57, "r²SCAN with spin–orbit coupling": 0.51}, {"member": "Au2Al (Pnma)", "r²SCAN": 3.5, "PBEsol": 3.5, "LAK": 3.5, "HSE06": 3.6, "r²SCAN with spin–orbit coupling": 4.5}, {"member": "Au4Al (P2_13)", "note": "In HSE06 the program warned of a possible lower state, with a gap or unpaired spins, though true metals can get that warning too. None was searched for.", "r²SCAN": 4.1, "PBEsol": 3.8, "LAK": 4.2, "HSE06": 3.8, "r²SCAN with spin–orbit coupling": 4.6}], "agreement": {"margin": 0.01, "all methods": {"on_each_member's_sign": {"agree": 5, "disagree": 0}, "on_each_pair's_order": {"agree": 9, "disagree": 1}}, "PBEsol against r²SCAN": {"on_each_member's_sign": {"agree": 5, "disagree": 0}, "on_each_pair's_order": {"agree": 10, "disagree": 0}, "mean_difference": -0.028, "mean_absolute_difference_as_percent_of_the_mean_size": 4.4, "mean_absolute_difference_in_changes_between_members_as_percent_of_their_mean_size": 8.9}, "LAK against r²SCAN": {"on_each_member's_sign": {"agree": 5, "disagree": 0}, "on_each_pair's_order": {"agree": 10, "disagree": 0}, "mean_difference": 0.002, "mean_absolute_difference_as_percent_of_the_mean_size": 1.9, "mean_absolute_difference_in_changes_between_members_as_percent_of_their_mean_size": 4.1}, "HSE06 against r²SCAN": {"on_each_member's_sign": {"agree": 5, "disagree": 0}, "on_each_pair's_order": {"agree": 10, "disagree": 0}, "mean_difference": -0.05, "mean_absolute_difference_as_percent_of_the_mean_size": 5.0, "mean_absolute_difference_in_changes_between_members_as_percent_of_their_mean_size": 9.4}, "r²SCAN with spin–orbit coupling against r²SCAN": {"on_each_member's_sign": {"agree": 5, "disagree": 0}, "on_each_pair's_order": {"agree": 9, "disagree": 1}, "mean_difference": 0.21, "mean_absolute_difference_as_percent_of_the_mean_size": 17.8, "mean_absolute_difference_in_changes_between_members_as_percent_of_their_mean_size": 32.8}}}]}